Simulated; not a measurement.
{"formula": "Zn3Ga3Al", "space_group": "R-3", "property": "electric field gradients and quadrupole couplings", "method": {"name": "r²SCAN", "program": "dft", "known_error": "In our tests on 74 crystals, 83 quadrupole couplings of various elements lay typically 10% from the measured ones, and within 25% four times in five, though small ones can be far off."}, "notes": ["The gradients are for atoms at rest. Vzz is the tensor's principal value of largest size. A coupling is the size of eQVzz/h, for the isotope's tabulated quadrupole moment Q (Stone, IAEA, INDC(NDS)-0833, 2021)."], "caution": "Some of these results are doubtful; see the notes after them.", "structure": {"cell": {"a": 7.428, "c": 13.984}, "sites": [["Zn", "18f", 0.0565, 0.2352, 0.4166], ["Ga", "18f", 0.0379, 0.2374, 0.9152], ["Al", "6c", 0, 0, 0.2529]], "relaxed_in": "r²SCAN", "starting_structure": "a calculated one from the Alexandria database"}, "values": {"sites": {"Zn": {"Vzz_1e21_V_per_m2": -1.06, "asymmetry": 0.79, "isotope": "67Zn", "quadrupole_coupling_size_MHz": 3.14, "highest_NQR_line_MHz": 0.859}, "Ga": {"Vzz_1e21_V_per_m2": 1.06, "asymmetry": 0.84, "isotope": "69Ga", "quadrupole_coupling_size_MHz": 4.38, "highest_NQR_line_MHz": 2.43}, "Al": {"Vzz_1e21_V_per_m2": 0.01}}}, "ground_state": {"method": "r²SCAN", "program": "dft", "energy_above_hull_meV_per_atom": 94, "magnetic_order": "none"}, "notes_on_the_results": {"notes": ["At Al, a coarser mesh of k-points changes the gradient by 79%.", "By Löwdin's projections, Al's p orbital along the axis of Vzz holds 0.85 electrons, and the two across it 0.81 each on average. These counts move charge from anions to cations, so they compare only between sites with like neighbours, and to about 0.03 electron. In our tests an imbalance of under 0.2 electron followed the gradient poorly.", "At Zn and Ga, a coarser mesh of k-points may change the gradient by up to a quarter, or by 0.04 × 10²¹ V/m² where it is small.", "At Al the asymmetry comes out as 0.00, with Vzz along c, and 27Al's coupling and highest NQR line as 0.051 and 0.015 MHz. Only Vzz is given as a value, and it shows only that the gradient is near zero, since in a metal so small a one may be mostly the k-mesh's noise.", "Where the asymmetry is near 1, Vzz's sign and axis say little."]}, "run_times": {"this_property": ["r²SCAN single point with electric field gradients, 2 runs (14 atoms): 11 s (500 k-points) and 24 s (10×10×10 k-mesh) on 16 vCPUs (AMD EPYC).", "r²SCAN single point (14 atoms, 500 k-points): 16 s on 16 vCPUs (AMD EPYC).", "Together these used 14 vCPU-minutes."]}}